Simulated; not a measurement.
{"formula": "TaMo7", "space_group": "Cmmm", "property": "Bader charges", "method": {"name": "r²SCAN, with Bader's analysis of the density", "program": "our DFT code", "known_error": "In our tests on over 100 crystals, our DFT code's and VASP's mean charges of an element differed by 0.01 e in the median, and by about 0.3 e at most, in perchlorates, where our DFT code's match a calculation with all the electrons."}, "notes": ["Sites are numbered by element in the order of the structure's list, and are given only where an element's atoms differ by 0.05 e or more.", "A Bader charge is not an oxidation state: in a salt it's usually smaller, and in an alloy it also counts how the atoms share the space.", "Our own script averages the atoms' charges, and gives any maximum of the density on a bond between two like atoms of a non-metal or metalloid to those atoms.", "Electrons between the atoms, as in an electride, count as an atom's unless the density has a maximum there.", "The values leave out spin–orbit coupling."], "values": {"mean_charges_e": {"Ta": 0.63, "Mo": -0.09}, "charges_of_unlike_sites_e": {"Mo1": 0.0, "Mo2": -0.15, "Mo3": -0.15, "Mo4": -0.02}, "mean_basin_volumes_Å3": {"Ta": 14.8, "Mo": 16.0}}, "structure": {"cell": {"a": 6.337, "b": 8.956, "c": 4.479}, "sites": [["Ta", "2a", 0, 0, 0], ["Mo", "2b", 0.5, 0, 0], ["Mo", "4e", 0.25, 0.25, 0], ["Mo", "4h", 0.2529, 0, 0.5], ["Mo", "4j", 0, 0.249, 0.5]], "relaxed_in": "r²SCAN", "starting_structure": "a calculated one from the Alexandria database"}, "ground_state": {"method": "r²SCAN", "program": "our DFT code", "energy_above_hull_meV_per_atom": 7, "magnetic_order": "none"}, "run_times": {"this_property": ["Our DFT code, r²SCAN single point with Bader charges (8 atoms, 672 k-points): 37 s on 4 vCPUs (Intel Xeon)."]}}